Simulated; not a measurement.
{"formula": "CsSnBr3", "space_group": "Pm-3m", "property": "Seebeck coefficient against doping and temperature", "of": {"carriers": "electrons"}, "method": {"name": "Boltzmann equation at a constant relaxation time, on HSE06's bands with spin–orbit coupling, as our own script fitted them to its levels and r²SCAN's", "program": "The DFT code and BoltzTraP2 26.3.1", "known_error": "In our tests on five undoped semimetals at 300 K, it had the wrong sign in two, and missed the measured coefficients by 8 to 79 μV/K, while it gave another, Fe₂VAl, a false gap of about 1 eV. In later tests with the DFT code on ScAs and WSi₂, whose bands overlap by over 1 eV, it had the right signs, and missed their small coefficients by up to 7 μV/K. In our tests on 16 doped crystals with gaps under 1 eV in r²SCAN, it missed 66 measured coefficients by 20 μV/K in the median, and nine in ten by under 70."}, "notes": ["BoltzTraP2 interpolated the bands from 58 k-points that symmetry leaves distinct, and misses further points near the edges by about 1 meV.", "Each mass is that of one parabolic band with as many electrons and the same conductivity or Seebeck coefficient. Those are of the electrons alone, and count the undoped crystal's own among them.", "While one sign of carrier conducts, the coefficient depends on how the relaxation time changes with energy, and not on its length. The second set of values has scattering in proportion to the density of states, which in doped crystals missed measurements by more, nearly always falling short, and sometimes had the wrong sign.", "Doping only moves the Fermi level in the static crystal's bands, which is crude at 10²¹ per cm³. Phonon drag and polarons are left out, and whether the crystal can be so doped or so heated isn't calculated.", "The remaining notes are on the crystal's structure and ground state.", "A real form can lie above another if it is made at high pressure or temperature. DFT can also misrank two forms, as r²SCAN puts rutile above anatase, and hcp Co above bcc.", "The ground state's two gaps alone don't show whether spin–orbit coupling has inverted the bands.", "With spin–orbit coupling a gap in r²SCAN+rVV10 is usually too narrow, unless the bands are inverted, so it needn't be nearer the real one than the gap without."], "caution": "Some of these results are doubtful; see the notes after them.", "structure": {"cell": {"a": 5.773}, "sites": [["Cs", "1a", 0, 0, 0], ["Sn", "1b", 0.5, 0.5, 0.5], ["Br", "3c", 0, 0.5, 0.5]], "relaxed_in": "r²SCAN+rVV10", "starting_structure": "a calculated one from the Materials Project"}, "values": {"net_doping_per_cm3": [1e+18, 1e+19, 1e+20, 1e+21], "seebeck_coefficient_microvolt_per_K": {"300 K": [-199, -93, -50, null], "600 K": [-327, -187, -100, null], "900 K": [-147, -265, -151, null]}, "seebeck_coefficient_with_scattering_by_density_of_states_microvolt_per_K": {"300 K": [-115, -7, -14, null], "600 K": [-187, -61, -23, null], "900 K": [126, -98, -37, null]}, "conductivity_over_relaxation_time_1e18_per_ohm_m_s": {"300 K": [0.22, 1.4, 8.7, null], "600 K": [0.15, 1.2, 8.5, null], "900 K": [0.21, 1.1, 8.3, null]}, "undoped_seebeck_coefficient_microvolt_per_K": {"300 K": 216, "600 K": 161, "900 K": 124}, "undoped_seebeck_coefficient_with_scattering_by_density_of_states_microvolt_per_K": {"300 K": 408, "600 K": 272, "900 K": 208}, "undoped_conductivity_over_relaxation_time_1e18_per_ohm_m_s": {"300 K": 0.00055, "600 K": 0.039, "900 K": 0.22}, "undoped_carriers_of_each_sign_per_cm3": {"300 K": 720000000000000.0, "600 K": 7e+16, "900 K": 5e+17}, "fermi_level_above_the_conduction_band_bottom_eV": {"300 K": [0.02, 0.12, 0.32, null], "600 K": [-0.06, 0.08, 0.3, null], "900 K": [-0.16, 0.02, 0.27, null]}, "conductivity_mass_in_electron_masses": {"300 K": [0.13, 0.2, 0.32, null], "600 K": [0.19, 0.23, 0.33, null], "900 K": [0.25, 0.27, 0.34, null]}, "seebeck_mass_in_electron_masses": {"300 K": [0.095, 0.15, 0.36, null], "600 K": [0.15, 0.2, 0.39, null], "900 K": [0.23, 0.27, 0.44, null]}, "highest_power_factor_over_relaxation_time_1e10_W_per_m_K2_s": {"300 K": 3.2, "600 K": 16, "900 K": 36}, "doping_at_that_power_factor_per_cm3": {"300 K": 3e+20, "600 K": 4e+20, "900 K": 4e+20}, "seebeck_coefficient_at_that_power_factor_microvolt_per_K": {"300 K": -38, "600 K": -78, "900 K": -112}, "with_a_coefficient_of_at_least_100_microvolt_per_K": {"highest_power_factor_over_relaxation_time_1e10_W_per_m_K2_s": {"300 K": 1.1, "600 K": 8.5}, "doping_at_that_power_factor_per_cm3": {"300 K": 7e+18, "600 K": 1e+20}, "seebeck_coefficient_at_that_power_factor_microvolt_per_K": {"300 K": -101, "600 K": -100}}, "gap_of_these_bands_eV": 0.34}, "ground_state": {"method": "r²SCAN+rVV10", "program": "dft", "energy_above_hull_meV_per_atom": 6, "magnetic_order": "none"}, "notes_on_the_results": {"notes": ["The bands are r²SCAN's, corrected by a fit to HSE06's own levels at 34 k-points. Near the edges the fit misses a point that is left out of it by about 7 meV, on average.", "The bands have a gap of 0.34 eV, against a gap of 0.12 eV in r²SCAN with spin–orbit coupling.", "Within 0.3 eV of their bottom, the conduction bands have minima at R (one valley). Valleys with a barrier of under 15 meV between them count as one.", "The undoped crystal's own electrons and holes change the coefficient by 10 μV/K or more up to 10¹⁸ per cm³ at 600 K and up to 10¹⁸ at 900 K, and the second set's often at heavier doping and lower temperature too. Those values hang on the gap, and on giving electrons and holes the same relaxation time.", "The undoped values hang on the gap, and the coefficient above all on the assumption that electrons and holes have the same relaxation time. At 300 and 600 K they hold only for a perfect crystal, since a real one's defects can outnumber so few carriers.", "A null Seebeck coefficient at one doping is where the Fermi level would lie over 0.5 eV beyond the gap, which wasn't calculated.", "The highest power factor is sought among the dopings of 10¹⁷ to 10²¹ per cm³ that give the coefficient the carriers' own sign, and leave the Fermi level within 0.5 eV of the gap. At 300, 600 and 900 K it is still rising at one of those limits. At 300 and 600 K its coefficient is under 100 μV/K in size, so the carriers' own conduction of heat would leave a poor thermoelectric.", "The remaining notes are on the crystal's structure and ground state.", "Another structure of this formula, one from the Materials Project in space group Pnma, lies 6 meV per atom below the crystal.", "In r²SCAN+rVV10, a gap as narrow as this crystal's is often half the real one, or less."]}, "run_times": {"this_property": ["r²SCAN single point, 2 runs (5 atoms): 4 s (256 k-points) and 6 s (54 k-points) on 4 vCPUs (Intel Xeon).", "r²SCAN single point with band energies, 2 runs (5 atoms, 128 k-points): 5 s (bands at 48 k-points) and 11 s (bands at 2 k-points) on 4 vCPUs (Intel Xeon).", "r²SCAN+SOC single point with band energies, 6 runs (5 atoms, 5×5×5 k-mesh): from 9 s (bands at 6 k-points) to 20 s (bands at 19 k-points) on 4 vCPUs (Intel Xeon), summing to 87 s.", "r²SCAN+SOC single point with band energies (5 atoms, 5×5×5 k-mesh, bands at 40 k-points): 8 s on 16 vCPUs (AMD EPYC).", "Gaussian-process model of a hybrid's correction to the bands, 3 runs: 1 s each on 4 vCPUs (AMD EPYC), summing to 3 s.", "HSE06+SOC single point with band energies, 2 runs (5 atoms, 54 k-points, light settings): 36 s (bands at 3 k-points) and 39 s (bands at 23 k-points) on 16 vCPUs (AMD EPYC).", "BoltzTraP2, band interpolation and Boltzmann transport (5 atoms, 4 bands, 58 irreducible k-points): 5 s on 4 vCPUs (AMD EPYC).", "BoltzTraP2, band interpolation and search for valleys (5 atoms, 4 bands, 58 irreducible k-points): 4 s on 4 vCPUs (AMD EPYC).", "Together these used 30 vCPU-minutes."]}}